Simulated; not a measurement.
{"formula": "ZrS2", "space_group": "P-3m1", "property": "an insulator's quasiparticle gap, as photoemission measures it", "method": {"name": "G₀W₀, starting from the crystal as relaxed in r²SCAN+rVV10", "program": "dft", "settings": {"start": "r²SCAN"}, "as_run": ["G₀W₀ from r²SCAN, by the DFT code, on the structure that r²SCAN+rVV10 relaxed in the DFT code, with the screening's full dependence on frequency and without spin–orbit coupling or phonons."], "by_quantity": ["band gap, least direct gap: G₀W₀ from r²SCAN"], "in_general": "One step of many-body perturbation theory corrects a starting functional's band edges for screened exchange and correlation. Excitons, phonons and spin–orbit coupling, which usually lower absorption edges, are left out. Started from r²SCAN it averaged 0.1 eV above 24 simple solids' measured gaps, and started from HSE06 0.3, scattering by 0.2. From r²SCAN, shallow filled d levels left gaps too narrow, by 1.4 eV in CuCl and 0.5 in ZnO, probably partly because our basis is incomplete. The DFT code calculates the quasiparticle levels. Our own scripts extrapolate them in plane waves and k-points, interpolate the corrections onto the crystal's denser bands, and for heavy atoms may estimate spin–orbit coupling from its effect in r²SCAN."}, "notes": ["G₀W₀ from r²SCAN, by the DFT code, on the structure that r²SCAN+rVV10 relaxed in the DFT code, with the screening's full dependence on frequency and without spin–orbit coupling or phonons."], "values": {"band_gap_by_G₀W₀_from_r²SCAN_in_eV": 1.94, "least_direct_gap_by_G₀W₀_from_r²SCAN_in_eV": 2.61, "excess_of_the_least_direct_gap_over_the_band_gap_by_G₀W₀_from_r²SCAN_in_eV": 0.67}, "structure": {"cell": {"a": 3.674, "c": 5.862}, "sites": [["Zr", "1a", 0, 0, 0], ["S", "2d", "1/3", "2/3", 0.2461]], "relaxed_in": "r²SCAN+rVV10", "starting_structure": "a calculated one from the Materials Project"}, "notes_on_the_results": {"notes": ["Band gap by G₀W₀: 1.94 eV, indirect, from Γ to L. The least direct gap is 2.61 eV, at Γ.", "In r²SCAN without rVV10, G₀W₀'s two edge states lie 1.20 eV apart. With bare exact exchange in place of r²SCAN's exchange and correlation they would lie 7.9 eV apart, so screening takes back 6.0 eV. The quasiparticles' weights Z are 0.75 at the top and 0.76 at the bottom.", "Convergence: 240 k-points, with the screening and the empty bands cut off at 100 eV, give an unconverged 1.85 eV. Extrapolating the mesh, from 144 and 240 points, changes that by +0.03 eV. Extrapolating the basis, by runs with harder PAW files and cutoffs of up to 400 eV on a coarser mesh, and by a remainder that is fitted to higher cutoffs in small cells, changes it by +0.05 eV. The numerical error is about ±0.07 eV, mostly from the basis.", "Spin–orbit coupling changes r²SCAN's gap by under 0.02 eV."], "on_the_method": {"caveats": ["The numerical error is about ±0.07 eV, mostly from the basis."], "uncertainty_of_the_calculation": {"band gap": "0.07 eV"}}}, "run_times": {"this_calculation": ["G₀W₀@r²SCAN quasiparticle energies with their ground state, 6 runs (3 atoms): from 6 s (9 k-points, 168 bands, 100 eV screening cutoff) to 28 s (240 k-points, 168 bands, 100 eV screening cutoff) on 4 vCPUs (AMD EPYC), summing to 96 s.", "r²SCAN+rVV10 single point with band energies (3 atoms, 144 k-points, bands at 48 k-points): 5 s on 4 vCPUs (AMD EPYC).", "r²SCAN single point, 2 runs (3 atoms): 5 s (144 k-points) and 6 s (700 k-points) on 4 vCPUs (AMD EPYC).", "r²SCAN single point with band energies, 3 runs (3 atoms, 144 k-points): from 3 s (bands at 41 k-points) to 6 s (bands at 127 k-points) on 4 vCPUs (AMD EPYC), summing to 13 s.", "r²SCAN+SOC single point with band energies (3 atoms, 144 k-points, with a search for the band edges over many further k-points): 10 s on 4 vCPUs (AMD EPYC).", "Together these used 9.0 vCPU-minutes."]}}